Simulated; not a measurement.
{"formula": "HfTi8", "space_group": "I4/mmm", "property": "orbital make-up of the electronic states", "method": {"name": "r²SCAN, with Löwdin's projections of the states", "program": "our DFT code", "known_error": "In our tests on 61 crystals, our DFT code and VASP agreed within 0.05 eV on a centre and 1 point on a share nine times in ten, but another choice of orbitals often changes a share by 10 to 60% of itself, and typically moves a centre by 0.1 eV, or by 0.3 for an early metal's d and 0.7 for a metal's p."}, "notes": ["Our DFT code projects the states on free atoms' orbitals, made orthogonal by Löwdin's method, and our own script averages over energy, so counts and shares are approximate.", "A shell's centre is the mean energy of the middle 80% of its filled states, over all its element's atoms, and its marks are the means around their 10% and 90% points. Its count includes its share of the bonds, so a formally empty shell has one too.", "Energies are from the Fermi level, and states are counted down to −17 eV. A shell may have gaps between its marks, so its centre is a mean and needn't be a level. Weight in a distant band can pull a mark far out, and the centre too.", "Densities of states are of both spins, and are converged to about 5%, except beside narrow peaks and in dips. Those at the Fermi level are averaged over about 0.1 eV, so beside a steep edge they take in its tail.", "The rest of the states lies in shells that aren't named, such as most elements' outer s, or in no orbital, as between the atoms. Most metals' empty p shells aren't projected on, so their neighbours' counts and shares take in part of that weight.", "These states are calculated without spin–orbit coupling, which would split Hf 5d."], "structure": {"cell": {"a": 8.832, "c": 4.134}, "sites": [["Hf", "2a", 0, 0, 0], ["Ti", "8h", 0.3289, 0.3289, 0], ["Ti", "8i", 0.3357, 0, 0]], "relaxed_in": "r²SCAN", "starting_structure": "a calculated one from the Alexandria database"}, "values": {"filled_shells": {"Hf 5d": {"electrons_per_atom": 3.4, "centre_eV": -1.51, "lower_mark_eV": -2.9, "upper_mark_eV": -0.3}, "Ti 3d": {"electrons_per_atom": 2.9, "centre_eV": -1.19, "lower_mark_eV": -2.5, "upper_mark_eV": -0.2}}, "states_at_the_fermi_level_per_eV_per_atom": 1.55, "mean_states_per_eV_per_atom_in_ranges_from_the_fermi_level": {"−1.5 to 0 eV": 1.38, "−0.3 to 0 eV": 1.62, "0 to 0.3 eV": 1.53, "0 to 1.5 eV": 1.58}, "shares_at_the_fermi_level_percent": {"Ti 3d": 77, "Hf 5d": 8, "the rest": 15}, "states_at_the_fermi_level_per_eV_per_atom_of_its_element": {"Hf 5d": 1.11, "Ti 3d": 1.35}}, "ground_state": {"method": "r²SCAN", "program": "our DFT code", "energy_above_hull_meV_per_atom": 104, "magnetic_order": "none"}, "notes_on_the_results": {"notes": ["Within 1.5 eV of the Fermi level the density of states, per eV and atom and averaged over about 0.1 eV, is highest (2.05) at +1.30 eV. Within 1.5 eV of the Fermi level it is lowest (1.19) at −1.30 eV."]}, "run_times": {"this_property": ["Our DFT code, r²SCAN single point with density of states (9 atoms, 10×10×10 k-mesh, 18×18×18 k-mesh for the density of states): 36 s on 16 vCPUs (AMD EPYC)."]}}